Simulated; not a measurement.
{"formula": "AlN", "space_group": "P6_3mc", "property": "point defect", "of": {"defect": "B on Al's site"}, "method": {"name": "r²SCAN supercell at one k-point, searched from several starting structures in PBEsol, corrected for its size, and set against HSE06's band edges, with the energies of the states that are stable or nearly so from a larger supercell of 156 atoms", "program": "VASP 6.6.1, with our DFT code for the band edges and the permittivity, and pydefect 0.10.1 for the correction", "known_error": "This sort of defect wasn't checked systematically, but donors' levels deeper than 0.1 eV were 0.4 eV from measured ones on average, and anion vacancies' 0.6 eV, and localised holes were up to 0.8 eV too deep; formation energies were 0.5 eV off for Schottky and Frenkel pairs, nearly all in halides, and a like calculation of neutral oxygen vacancies was 0.8 eV off; those tests had no larger supercell."}, "notes": ["Charges from +2 to −2 were calculated, in a supercell of 64 atoms whose images lie 9.6 Å apart. There, at one mean-value k-point, away from Γ, VASP relaxed 19 defect structures with PBEsol, and then, with r²SCAN, the best at each charge that the defect held. A relaxation stops, often at its first step in the second functional, once it is predicted to gain under 4 meV more in the first or 8 meV in the second, and that gain is counted. One that runs out of steps may have up to 50 meV left. The size correction (after Kumagai and Oba) uses a static permittivity of 7.7 to 9.1 by axis.", "N₂ is taken as no richer than at 1000 K and 1 bar, and all else is at 0 K.", "The remaining notes are on the crystal's structure and ground state.", "The gap in r²SCAN is typically 20 to 30% too narrow, by our tests."], "caution": "Some of these results are doubtful; see the notes after them.", "structure": {"cell": {"a": 3.107, "c": 4.979}, "sites": [["Al", "2b", "1/3", "2/3", 0], ["N", "2b", "1/3", "2/3", 0.3816]], "relaxed_in": "r²SCAN", "starting_structure": "a measured one from the Crystallography Open Database"}, "values": {"host_band_gap_eV": 5.6, "stable_charges": [1, 0], "transition_levels": [{"charges": "+1/0", "above_valence_band_eV": 0.14, "below_conduction_band_eV": 5.46}], "formation_energy_with_fermi_level_at_valence_band_top_eV": {"+1": 1.92, "0": 2.06, "-1": 8.22}, "formation_energy_with_fermi_level_in_mid_gap_eV": 2.06, "growth_for_these_energies": {"favours_the_defect": "most", "chemical_potentials_from_elements_at_0_K_eV": {"B": -1.73, "Al": -2.23}, "in_equilibrium_with": ["solid BN from the Materials Project"]}, "unpaired_electrons": {"+1": 1, "0": 0}}, "ground_state": {"method": "r²SCAN", "program": "our DFT code", "energy_above_hull_meV_per_atom": 0, "magnetic_order": "none"}, "notes_on_the_results": {"notes": ["Aligned by the mean electrostatic potential, HSE06's valence-band top lies 0.67 eV below r²SCAN's, and its conduction-band bottom 0.02 eV above r²SCAN's, whose gap is 4.91 eV with the supercell's settings. Unless it is said below, a deep level stays put while those edges move, so its depth changes by that edge's shift.", "With r²SCAN, VASP also relaxed the states that are stable or nearly so in a larger supercell, of 156 atoms whose images lie 12.3 Å apart, and corrected them likewise. That changed their energies by 0.00 eV at +1 with the hole trapped and −0.03 eV at 0. The results include those changes, while the structures and any other state's energy are the first cell's. Counting from the valence-band top, the first cell alone gave (+1/0) at 0.17 eV.", "At the level (+1/0) the hole is localised on a single N (one with 3 Al and 1 B neighbours), though it is at the point of spreading. Its energy is taken from the orbital that it empties, in the distorted cell with that orbital filled, since r²SCAN would spread it out, and moves with the valence-band top from r²SCAN to HSE06.", "At a charge of 0, it has 4 N at 1.66 Å, where Al had 4 N at 1.89 Å. At a charge of +1 the defect has the localised hole. 45% of its orbital is on one N, with 16% in all on two more N nearby. The first N's bond to B, of 1.67 Å, lengthens by 0.04 Å, and its 3 bonds to Al, of 1.94 Å, lengthen by between 0.04 and 0.25 Å.", "These further numbers aren't settled. The distortion that traps the hole costs 0.79 eV, so that its light would peak at 4.67 eV.", "With the Fermi level at the valence-band top, the formation energy is 14.40 eV at a charge of −2. By these runs that charge is never stable, and in a larger cell the defect may not keep it.", "At a charge of +1 the hole is no deeper than so loose a carrier can come out too deep, so it may not be localised at all. In GaN, two holes that spread as far over their neighbours as this one still came out about 0.2 eV too deep in the larger supercell. An electron that might trap itself beside it wasn't sought. Only the nearest neighbours are listed, so longer bonds may be left out. HSE06 often makes so wide a gap too narrow, by a few tenths of an eV or, in the widest, by over 2 eV, so levels may lie further from one edge or both than is given, and one just inside the true gap may be missed. The edges' error also passes into the formation energies of charged states, and of those with a shallow or localised carrier.", "The remaining notes are on the crystal's structure and ground state.", "Only estimates put some other structures of this formula higher, so one may still be lower. They rest partly on a stored DFT result in our DFT code's r²SCAN, and partly on structures that a learned potential relaxed, and DFT didn't."]}, "run_times": {"this_property": ["Our DFT code, r²SCAN single point (4 atoms, 320 k-points): 4 s on 4 vCPUs (AMD EPYC).", "Our DFT code, HSE06 single point (4 atoms, 144 k-points): 3 s on 16 vCPUs (AMD EPYC).", "Our DFT code, r²SCAN single point with band energies (4 atoms, 600 k-points, bands at 4 k-points): 4 s on 4 vCPUs (AMD EPYC).", "Our DFT code, r²SCAN DFPT Γ-point phonons, permittivity and Born charges with their ground state (4 atoms, 320 k-points, 320-point k-mesh for the density and further k-points of its own for the field's response): 8 s on 4 vCPUs (Intel Xeon).", "pydefect, finite-size charge corrections, 23 runs: 2 to 4 s each on 4 vCPUs, summing to 50 s.", "Its runs, timed or not, include those on the perfect crystal, and any on an element, but not those behind its hull of competing phases."]}}